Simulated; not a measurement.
{"subject": "A step of wet etching: the Ga–O bond of [Ga(OH)₃–OSi(OH)₃]⁻, attacked in water by water, with 3 further water molecules", "context": "The cluster is a free molecule that stands for one site of a silicate of Ga, with no lattice to hold it. A metal starts with at most four neighbours here, fewer than it has in many solids, and so may react far more easily than its film. Its levels include its uptake of water, which is taken to be fast, so they aren't like for like with a nonmetal's. It can take up only the case's own few waters, which it shares with any second metal, so it may still have too few. The etchant is met in rinses and every aqueous bath. Clusters and etchants are crossed systematically, so this needn't be a workable etch, and one step's rate isn't a film's etch rate.", "cluster_smiles": "O[Si](O)(O)[O:2][Ga-:1]([OH])([OH])[OH]", "etchant_smiles": "[OH2:3]", "numbered_atoms": "1 is the centre, 2 leaves it, and 3 or an atom like it attacks. Protons on N, O, S and halogens are free to move, so the names are of the starting forms.", "total_charge": -1, "method": {"search": "A learned potential (OrbMol-v2), with a correction for the solvent that we fitted to DFT, searched at random for the complexes, intermediates and saddles, with protons passing directly or by way of the other molecules. It kept only paths on which the named etchant breaks the named bond, though a water may bind the centre too, and which leave the cluster's other bonds whole. So an attack by another of the molecules, on another bond or on a capping group may be faster. It also left out structures with a further bridge to a metal, which can be much lower. Most of that search ran on a quicker network that we taught to copy the potential, which then refined the lowest. A second search tried more of the waters on each metal, and other ways of sharing them and their protons, at the minima and saddles of the likelier paths, and a third did so again at those that then seemed to decide the barrier. DFT converged those that seemed clearly lower, and ωB97M-V chose among them. B3LYP-D4 binds each of a metal's ligands about 10 kJ/mol more weakly than ωB97M-V. That, and its liking for H₃O⁺, were then allowed for in choosing those forms, the paths and the side wells. All structures are closed shells, so no path by way of radicals, or of the solid's own electrons and holes, was searched.", "structures_and_vibrations": "B3LYP-D4 in PySCF, in a C-PCM continuum of water with SMD's radii (but at least 2 Å for metals), then converged the lowest candidates, followed each saddle downhill to both its ends by relaxations in short steps, and gave the vibrations, by differences of its forces. Its basis is def2-SVP on H to F, and def2-TZVP on heavier atoms without the main groups' f functions, with diffuse functions on N, chalcogens and halogens. Every structure, vibration and energy here is from DFT or beyond. ", "energies": "Final energies are single points by PySCF, in the def2-TZVPD basis with density fitting, in SMD's continuum of water at 25 °C, with SMD18's radii for Br and I and at least 2 Å for each metal. Elements past Kr have def2's scalar-relativistic core potentials, and there is no other relativity, no spin–orbit coupling and no counterpoise correction. The second continuum is C-PCM, with 1.2 times the van der Waals radii (1.32 Å for H, and at least 2.4 Å for metals) and no surface tensions. The values in a vacuum are on the same structures. There most ions with two or more negative charges don't bind their last electrons, which only the basis holds in. CCSD(T) is a composite estimate of its basis limit in a vacuum, with ωB97M-V's solvation energy added: Hartree–Fock in quadruple zeta, MP2's correlation extrapolated from triple and quadruple zeta (both by PySCF), and Psi4's DLPNO-CCSD(T) less its local MP2 in triple zeta, with its normal cut-offs, but for a tight one on pairs and looser ones on triples. The bases are jun-cc-pV(n+d)Z for H, B to F and Al to Cl, cc-pwCVnZ for the d block, and aug-cc-pwCVnZ less its highest diffuse shell for the heavier p block, with core potentials from Cu on. The d block's outer cores and the heavier p block's d shells are correlated, and other cores are frozen. On 14 small reactions of ours, the local approximation was 0.014 eV (0.6% of their mean size) from canonical CCSD(T) on average, and at most 0.04 eV (3%), and bound every complex a little too weakly.", "charges_and_bond_orders": "Charges, Wiberg's bond orders (both in intrinsic atomic orbitals) and frontier levels are ωB97M-V's in SMD. Atoms are numbered by their lines in that point's own structure, and angles are in degrees.", "free_energies": "A free energy adds to each method's energy the zero-point and thermal terms of a rigid rotor and harmonic oscillator, with Grimme's free-rotor entropy for soft modes, at 1 mol/L. Each state is the lowest arrangement that was found for it, with no symmetry number or entropy of conformers, so values are for one bond. Changes of conformer and of hydrogen bonds, the moves of protons away from an intermediate's centre or within the reactants' and products' complexes, and a metal's uptake of water are all taken to be fast.", "barriers_and_rates": "The barrier is the largest rise in free energy along the path, from the separate reactants, their complex, or any intermediate that is reached before that rise's top. B3LYP-D4, with estimated thermal terms, judges which minima off the path are so reached. But where such a minimum seemed deep enough to raise the barrier, and its way in lay within about 30 kJ/mol of that top, ωB97M-V at 25 °C settles it for all methods. Every method's barrier is along the path that is lowest by ωB97M-V, which needn't be its own lowest. Rates are Eyring's, with no tunnelling or recrossing. The continuum is that of pure water at 25 °C at every temperature, which is a rough stand-in for a hot or concentrated bath, and its own entropy is counted in the energy. Bringing molecules together costs a gas's entropy here, so a barrier from the separate reactants probably grows too fast with temperature, by roughly 15 kJ/mol in 100 K, and these rates give no reliable activation energy."}, "known_errors": "These calculations missed their check against measurements, in every method. On 31 measured rates of molecules in water, ωB97M-V's barriers are 13 kJ/mol (17%) off on average, which is over a hundredfold in rate. It orders 49 of 53 clearly different pairs of molecules' rates rightly, but its differences are about as far off as the measured ones are large. Against 19 etch rates of Si, Ge and their compounds, each taken as one site's barrier, it's 27 kJ/mol (30%) off, and orders only 16 of 21 clear pairs rightly, so it doesn't predict selectivities. Its 22 activation energies are 30 kJ/mol (51%) too low on average. No molecule tested an oxidation, fluoride's attack on Si, or any bond of Si or Ge but Si–O, and nothing tested HfO₂, ZrO₂, a low-k film or any III–V compound but AlN. For metals, ωB97M-V's barriers are 15 kJ/mol (29%) too low on average for eight exchanges on dissolved Al and Ga. Against nine etch rates of metals' oxides they are 44 (54%) too low, and order only 8 of 14 clear pairs rightly. In our own tests, three new searches in place of the one, with an earlier and less thorough way of following them up, moved 102 barriers by 4 kJ/mol (6%) on average, 13 of them by over 10, and by at most 26. Converging and vibrating the structures again in a triple-zeta basis on every atom moved 21 smaller cases' barriers by 1.2 kJ/mol (1.4%) on average, and by at most 4. The forces leave out the grid's response. Adding it, on a finer grid, moved 34 structures' free energies by 0.3 kJ/mol on average (0.4% of a typical barrier), and by at most 3.", "separate_reactants": {"about": "The zero of every level is the cluster alone at 1 mol/L, and the etchant together with its waters at 13.8 mol/L, which is pure water's 55.3 shared among such clusters, each in the continuum. Its metal has taken up no more water there, so the other levels include any that it then binds.", "cluster": {"centre": "Ga6", "centre's_charge": 1.35, "centre's_neighbours": [{"atoms": "Ga6–O5", "group": "O(Si), which leaves", "length_ang": 1.871, "bond_order": 0.57, "charge": -1.04, "hydrogen_bonds_accepted": 0}, {"atoms": "Ga6–O7", "group": "OH", "length_ang": 1.88, "bond_order": 0.59, "charge": -0.92, "hydrogen_bonds_accepted": 1, "angle_from_the_leaving_atom": 103}, {"atoms": "Ga6–O8", "group": "OH", "length_ang": 1.855, "bond_order": 0.67, "charge": -0.95, "hydrogen_bonds_accepted": 0, "angle_from_the_leaving_atom": 113}, {"atoms": "Ga6–O9", "group": "OH", "length_ang": 1.853, "bond_order": 0.67, "charge": -0.95, "hydrogen_bonds_accepted": 0, "angle_from_the_leaving_atom": 104}], "highest_filled_eV": -10.573, "lowest_empty_eV": 0.499}, "etchant_with_its_waters": {"molecules": "4 H₂O", "highest_filled_eV": -11.552}}, "mechanism": "hydrolysis, in which the metal's uptake of water isn't counted as a step of its own", "lowest_path_found": [{"point": "the reactants' complex", "molecules": "GaSiH₆O₇⁻ + 4 H₂O", "free_energy_at_25_C_kJ_per_mol": {"ωB97M-V": -2.3, "PBE0-D3(BJ)": -6.6, "r²SCAN-D4": -11.9, "LC-ωPBE-D3(BJ)": 0.4, "ωB97M-V in C-PCM": -9.7}, "energy_without_thermal_terms_by_ωB97M-V_kJ_per_mol": -68.2, "centre": "Ga6", "centre's_charge": 1.34, "centre's_neighbours": [{"atoms": "Ga6–O5", "group": "O(Si), which leaves", "length_ang": 1.847, "bond_order": 0.61, "charge": -1.03, "hydrogen_bonds_accepted": 0}, {"atoms": "Ga6–O7", "group": "OH", "length_ang": 1.875, "bond_order": 0.59, "charge": -0.86, "hydrogen_bonds_accepted": 2, "angle_from_the_leaving_atom": 109}, {"atoms": "Ga6–O9", "group": "OH", "length_ang": 1.861, "bond_order": 0.65, "charge": -0.9, "hydrogen_bonds_accepted": 1, "angle_from_the_leaving_atom": 102}, {"atoms": "Ga6–O13", "group": "OH", "length_ang": 1.862, "bond_order": 0.64, "charge": -0.9, "hydrogen_bonds_accepted": 1, "angle_from_the_leaving_atom": 111}]}, {"point": "saddle 1", "what": "Between the two ends of its descents, Ga6–O5 breaks.", "unstable_mode_per_cm": "99i", "that_mode_mostly_changes": ["O5–Ga6"], "free_energy_at_25_C_kJ_per_mol": {"ωB97M-V": 70.5, "PBE0-D3(BJ)": 66.2, "r²SCAN-D4": 55.7, "LC-ωPBE-D3(BJ)": 73.3, "ωB97M-V in C-PCM": 68.0}, "energy_without_thermal_terms_by_ωB97M-V_kJ_per_mol": 9.1, "centre": "Ga6", "centre's_charge": 1.33, "centre's_neighbours": [{"atoms": "Ga6–O5", "group": "O(Si), which leaves", "length_ang": 2.658, "bond_order": 0.15, "charge": -1.03, "hydrogen_bonds_accepted": 2}, {"atoms": "Ga6–O7", "group": "OH", "length_ang": 1.877, "bond_order": 0.65, "charge": -0.96, "hydrogen_bonds_accepted": 0, "angle_from_the_leaving_atom": 174}, {"atoms": "Ga6–O8", "group": "OH", "length_ang": 1.86, "bond_order": 0.64, "charge": -0.89, "hydrogen_bonds_accepted": 1, "angle_from_the_leaving_atom": 76}, {"atoms": "Ga6–O9", "group": "OH", "length_ang": 1.863, "bond_order": 0.64, "charge": -0.89, "hydrogen_bonds_accepted": 1, "angle_from_the_leaving_atom": 79}, {"atoms": "Ga6–O12", "group": "OH₂", "length_ang": 1.954, "bond_order": 0.44, "charge": -0.72, "hydrogen_bonds_accepted": 0, "angle_from_the_leaving_atom": 78}]}, {"point": "the products' complex", "molecules": "SiH₄O₄ + GaH₄O₄⁻ + 3 H₂O", "free_energy_at_25_C_kJ_per_mol": {"ωB97M-V": 11.5, "PBE0-D3(BJ)": 2.2, "r²SCAN-D4": -0.8, "LC-ωPBE-D3(BJ)": 11.3, "ωB97M-V in C-PCM": 5.2}, "energy_without_thermal_terms_by_ωB97M-V_kJ_per_mol": -43.9, "centre": "Ga6", "centre's_charge": 1.36, "centre's_neighbours": [{"atoms": "Ga6–O5", "group": "OH(Si), which leaves", "length_ang": 3.821, "bond_order": 0, "charge": -0.93, "hydrogen_bonds_accepted": 1}, {"atoms": "Ga6–O7", "group": "OH", "length_ang": 1.868, "bond_order": 0.62, "charge": -0.89, "hydrogen_bonds_accepted": 1}, {"atoms": "Ga6–O8", "group": "OH", "length_ang": 1.885, "bond_order": 0.56, "charge": -0.85, "hydrogen_bonds_accepted": 2}, {"atoms": "Ga6–O9", "group": "OH", "length_ang": 1.859, "bond_order": 0.63, "charge": -0.9, "hydrogen_bonds_accepted": 1}, {"atoms": "Ga6–O13", "group": "OH", "length_ang": 1.852, "bond_order": 0.69, "charge": -0.94, "hydrogen_bonds_accepted": 0}]}], "barrier": {"at_25_C_kJ_per_mol": {"ωB97M-V": 72.7}, "range_over_the_methods_kJ_per_mol": 10.1, "that_range_as_percent_of_ωB97M-V's_barrier": 14, "by_ωB97M-V_it_runs": "from the reactants' complex to saddle 1", "its_parts_by_ωB97M-V_kJ_per_mol": {"energy_in_a_vacuum": 105.4, "the_continuum": -28.1, "zero_point_energy": -6.1, "thermal_enthalpy": -1.7, "minus_T_times_entropy": 3.2}, "the_same_rise_by_the_structures'_B3LYP-D4_kJ_per_mol": 72.7}, "rates": [{"celsius": 25, "barrier_by_ωB97M-V_kJ_per_mol": 72.7, "log10_of_the_rate_per_second_in_pure_water": {"ωB97M-V": 0.1, "PBE0-D3(BJ)": 0.0, "r²SCAN-D4": 0.9, "LC-ωPBE-D3(BJ)": 0.0, "ωB97M-V in C-PCM": -0.8}}, {"celsius": 80, "barrier_by_ωB97M-V_kJ_per_mol": 81.4, "log10_of_the_rate_per_second_in_pure_water": {"ωB97M-V": 0.8, "PBE0-D3(BJ)": 1.5, "r²SCAN-D4": 2.7, "LC-ωPBE-D3(BJ)": 0.4, "ωB97M-V in C-PCM": 1.2}}, {"celsius": 160, "barrier_by_ωB97M-V_kJ_per_mol": 97.7, "log10_of_the_rate_per_second_in_pure_water": {"ωB97M-V": 1.2, "PBE0-D3(BJ)": 1.7, "r²SCAN-D4": 3.0, "LC-ωPBE-D3(BJ)": 0.8, "ωB97M-V in C-PCM": 1.5}}], "net_reaction": {"about": "That bond's reaction with the neutral reagent, between separate molecules in the continuum with no explicit water, each at 1 mol/L but for water, which is pure. Against eight measured equilibria, ωB97M-V's net reactions are 28 kJ/mol (109%) too favourable for the four in which HF replaces a borate's OH, and 6 (47%) off on average for the rest.", "smiles": "O + O[Si](O)(O)[O][Ga-]([OH])([OH])[OH] >> O[Si](O)(O)O + [OH][Ga-]([OH])([OH])[OH]", "free_energy_at_25_C_kJ_per_mol": {"ωB97M-V": 18.5, "PBE0-D3(BJ)": 19.9, "r²SCAN-D4": 20.0, "LC-ωPBE-D3(BJ)": 19.1, "CCSD(T)": 18.6, "ωB97M-V in C-PCM": 24.8}, "energy_without_thermal_terms_by_ωB97M-V_kJ_per_mol": 43.8}, "starts_in_the_search": 11284, "series": ["[M(OH)₃–OSi(OH)₃]⁻, in which what changes is the element M", "[Ga(OH)₃–OSi(OH)₃]⁻ with each etchant"], "structures_ang": {"the separate cluster": ["O -0.783 2.256 2.008", "Si 0.260 1.248 1.227", "O 1.456 1.156 2.360", "O 0.829 1.956 -0.146", "O -0.393 -0.178 0.868", "Ga -0.419 -1.133 -0.741", "O 0.209 0.119 -1.994", "O 0.760 -2.565 -0.740", "O -2.202 -1.585 -0.971", "H -1.606 2.482 1.551", "H 2.235 0.626 2.135", "H 0.693 1.386 -0.953", "H 0.920 -0.241 -2.544", "H 0.363 -3.350 -0.335", "H -2.322 -2.179 -1.726"], "the reactants' complex": ["O -1.767 1.608 1.804", "Si -1.413 0.048 1.435", "O -0.072 -0.406 2.275", "O -2.646 -0.871 2.037", "O -1.223 -0.183 -0.143", "Ga -0.005 0.198 -1.479", "O 1.729 0.110 -0.771", "O 1.888 1.639 1.460", "O -0.325 -1.168 -2.701", "O -0.023 -3.390 -1.132", "O -0.131 3.257 0.365", "O 1.500 -2.079 0.835", "O -0.212 1.947 -2.084", "H -1.245 2.285 1.297", "H 0.490 -1.096 1.827", "H -3.535 -0.711 1.688", "H 2.416 0.185 -1.449", "H 1.942 1.117 0.618", "H 0.280 -1.142 -3.458", "H -0.149 -2.621 -1.749", "H -0.919 -3.628 -0.850", "H -0.186 2.877 -0.548", "H 0.663 2.824 0.755", "H 0.941 -2.633 0.242", "H 1.747 -1.321 0.249", "H 1.315 1.077 2.015", "H -1.060 2.076 -2.537"], "saddle 1": ["O 0.001 -2.891 -0.608", "Si -0.649 -1.669 -1.515", "O -2.301 -1.644 -1.396", "O -0.308 -2.149 -3.063", "O -0.044 -0.270 -1.038", "Ga -0.651 0.064 1.529", "O -0.886 0.320 3.373", "O 0.552 -1.356 1.547", "O -2.351 -0.074 0.780", "O 2.662 1.788 0.986", "O 2.553 -0.037 -0.964", "O 0.055 1.821 1.049", "O -0.648 2.169 -1.461", "H 0.281 -2.517 0.268", "H -2.541 -1.088 -0.609", "H -0.766 -1.683 -3.778", "H -1.464 1.076 3.553", "H 0.631 -1.692 2.453", "H -3.006 -0.192 1.485", "H 3.032 1.369 1.779", "H 1.068 1.852 1.070", "H 2.731 1.100 0.265", "H 1.545 -0.140 -1.018", "H 2.823 0.305 -1.828", "H -0.223 2.095 0.120", "H -1.606 2.283 -1.545", "H -0.490 1.161 -1.433"], "the products' complex": ["O -0.456 -2.124 2.079", "Si -1.598 -1.019 1.721", "O -1.357 0.419 2.458", "O -2.981 -1.679 2.312", "O -1.725 -0.800 0.099", "Ga 2.057 -0.550 -0.387", "O 1.939 -1.563 1.177", "O 0.480 -0.974 -1.328", "O 2.000 1.254 0.059", "O -2.118 1.727 -1.076", "O -0.203 1.055 -2.993", "O -0.294 2.341 0.956", "O 3.581 -0.856 -1.394", "H 0.480 -1.926 1.765", "H -0.939 1.155 1.923", "H -3.763 -1.112 2.379", "H 2.558 -1.268 1.861", "H 0.545 -1.824 -1.789", "H 2.386 1.810 -0.633", "H -2.150 0.843 -0.650", "H -1.488 1.592 -1.822", "H 0.100 0.296 -2.429", "H 0.543 1.673 -2.998", "H -0.924 2.271 0.202", "H 0.557 1.956 0.609", "H -0.891 -0.910 -0.455", "H 3.661 -1.788 -1.646"]}, "run_times": ["search by a learned potential (OrbMol-v2) plus a model of solvation (27 atoms): 545 s on 32 vCPUs (AMD EPYC).", "convergence of saddles, with the descents to their ends, by B3LYP-D4 in C-PCM water, in PySCF (27 atoms): 847 s on 16 vCPUs (Intel Xeon).", "relaxation of the lowest candidates by B3LYP-D4 in C-PCM water, in PySCF, 2 runs (27 atoms): 383 to 555 s each on 16 vCPUs (AMD EPYC, Intel Xeon).", "search by a learned potential (OrbMol-v2) plus a model of solvation, 5 runs (12 to 27 atoms): 123 to 1,037 s each on 16 vCPUs (AMD EPYC, Intel Xeon).", "vibrations by B3LYP-D4 in C-PCM water, in PySCF, 3 runs (27 atoms): 566 to 726 s each on 32 vCPUs (AMD EPYC, Intel Xeon).", "def2-TZVPD single points in PySCF, in four functionals in SMD water, and in ωB97M-V also in C-PCM and a vacuum, 3 runs (27 atoms): 549 to 612 s each on 8 vCPUs (AMD EPYC, Intel Xeon).", "relaxation of the lowest candidates by B3LYP-D4 in C-PCM water, in PySCF (15 atoms): 169 s on 8 vCPUs (AMD EPYC).", "vibrations by B3LYP-D4 in C-PCM water, in PySCF (15 atoms): 215 s on 16 vCPUs (AMD EPYC).", "relaxation of the lowest candidates by B3LYP-D4 in C-PCM water, in PySCF, 4 runs (3 to 12 atoms): 17 to 133 s each on 4 vCPUs (AMD EPYC).", "vibrations by B3LYP-D4 in C-PCM water, in PySCF, 4 runs (3 to 12 atoms): 7 to 235 s each on 4 vCPUs (AMD EPYC, Intel Xeon).", "search by a learned potential (OrbMol-v2) plus a model of solvation, 3 runs (3 to 9 atoms): 10 to 208 s each on 4 vCPUs (AMD EPYC).", "def2-TZVPD single points in PySCF, in four functionals in SMD water, and in ωB97M-V also in C-PCM and a vacuum, 5 runs (3 to 15 atoms): 18 to 310 s each on 4 vCPUs (AMD EPYC, Intel Xeon)."]}